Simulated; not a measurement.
{"formula": "RuBiAs", "space_group": "P2_1/c", "property": "Mössbauer parameters", "of": {"nucleus": "99Ru"}, "method": {"name": "r²SCAN", "program": "dft", "known_error": "In our tests its isomer shifts missed 11 measured ones by 0.06 mm/s on average, of a range of 1.9."}, "notes": ["The parameters are for atoms at rest. Velocities are for the γ ray of 89.4 keV. The coupling is eQVzz, for the excited level's tabulated quadrupole moment Q of +231 mb (Stone, IAEA, INDC(NDS)-0833, 2021).", "The isomer shift is against Ru metal, from the density at the nucleus by a straight line that is fitted to the measured shifts of 11 sites. Four of those are complex ions, which we calculated in salts of our own choice. We haven't compared this nucleus's calculated couplings with measured ones.", "Spin–orbit coupling is left out, which can move the gradients at and beside Bi. In our tests it moved some heavy elements' by next to nothing, and Bi's in Bi₂Se₃ by over half."], "values": {"sites": {"Ru": {"isomer_shift_mm_per_s": -0.44, "quadrupole_coupling_mm_per_s": 0.15, "Vzz_1e21_V_per_m2": 1.95, "asymmetry": 0.72, "Vzz_axis": "at 50° to its shortest bond (to As)"}}}, "structure": {"cell": {"a": 6.479, "b": 6.463, "c": 6.546, "beta": 111.65}, "sites": [["Ru", "4e", 0.1991, 0.019, 0.1956], ["Bi", "4e", 0.3558, 0.6277, 0.1335], ["As", "4e", 0.1431, 0.1515, 0.8388]], "relaxed_in": "r²SCAN", "starting_structure": "a calculated one from the Alexandria database"}, "ground_state": {"method": "r²SCAN", "program": "dft", "energy_above_hull_meV_per_atom": 88, "magnetic_order": "none"}, "notes_on_the_results": {"notes": ["By Löwdin's projections, Ru's d orbitals hold 7.49 electrons, and dxy + dx²−y² − (dxz + dyz)/2 − dz² is +0.03, with z along the axis of Vzz. These counts move charge from anions to cations, so they compare only between sites with like neighbours, and to about 0.03 electron. A positive imbalance makes Vzz more positive, but uneven p orbitals, which aren't counted, often outweigh it."]}, "run_times": {"this_property": ["r²SCAN single point with electric field gradients, 2 runs (12 atoms): 20 s (352 k-points) and 22 s (720 k-points) on 16 vCPUs (AMD EPYC).", "r²SCAN single point (12 atoms, 352 k-points): 23 s on 16 vCPUs (AMD EPYC).", "Together these used 17 vCPU-minutes."]}}